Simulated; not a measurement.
{"material": "amorphous SiO₂/largely crystalline HfO₂ with an oxide layer of 50% Be and 50% Ho, at 10.9×10¹⁴ cations/cm²", "family": "thinner and thicker dipole layers between amorphous silica and largely crystalline hafnia", "design": {"dopant": "Ho", "codopant": "Be", "share": 50, "cations": 12}, "added_cations_1e14_per_cm2": {"Be": 5.44, "Ho": 5.44}, "method": "Learned potentials made this structure. NEP89 quenched the two films, and PET-MAD relaxed them, and then, with every mass set to 25 u, melted the middle of the stack at 5000 K, held it at 3200 K for 4.5 ps, cooled it to 1400 K in 9 ps and then to 100 K, and relaxed it. r²SCAN in our DFT code at 500 eV (PAW, Γ point, dipole correction) then relaxed it for up to 12 steps, towards 0.12 eV/Å. Atoms tagged 0 stayed where the potentials put them, and those tagged 2 moved as one body. The undoped stacks' and crystalline oxides' values were calculated beforehand in our DFT code, with the same PAW files. A threshold shift is the vacuum step of a blank, which is the same stack with a layer of HfO₂, less this stack's. The learned potential is poor for open 4f shells, so it melted Y in place of Ho, and only the DFT relaxation tells the two apart. There Ho is trivalent, with its 4f electrons held in the core, so their levels are left out of the gap. The blank's layer has as many cations as this one. What HSE06 adds to the blank is taken from a blank with eight. No cell was tested for whether bonds still join the silica to the hafnia.", "check_against_measurements": "At this dose the method failed its check. With La, Al and Y, mean shifts from the blank were 0.37 V off, where predicting no shift gives 0.29, though the three came out in the measured order. From the stack with no layer, which wasn't the check's zero, they were 0.20 V off. The measured values were interpolated or scaled from other doses, and the other elements and quantities are unchecked at this one. No measured shift was compared for Be. No measured shift was compared for Ho.", "limits": "There is no silicon channel, gate metal or fixed charge, and the layer was put at the interface by hand. The potentials have no explicit long-range electrostatics. PET-MAD's energies favour large dipoles more than r²SCAN's do, so it probably exaggerates differences between layers. The slab's free faces can set its gap. The melt's height is fixed by an assumed volume for each oxide, which the added thickness mostly repeats.", "note": "This is one small glass. Its step scatters from glass to glass by 0.6 to 1.2 V, depending on the layer, so only the mean of many is a prediction. A state's shares are as our DFT code divides it among the atoms, and another division would give other shares.", "caution": "Some of these results are doubtful; see the notes after them.", "zero_of_the_shifts": "The blank only adds HfO₂ to HfO₂, which should shift nothing, yet its vacuum step lies 0.41 ± 0.05 V from that of the stack with no layer, for an unknown cause. So the zero of these shifts is unsure by about that much, and those from the blank were mostly more negative than the measured ones. This layer's mean shift is negative from the blank and positive from the stack with no layer, so the calculation doesn't show which way it moves a threshold.", "threshold_shift_of_all_cells_V": {"mean": -0.375, "standard_error": 0.075, "cells": 128, "mean_from_the_stack_with_no_layer": 0.035}, "r2SCAN": {"vacuum_step_hafnia_less_silica_eV": -2.38, "slab_gap_eV": 3.297, "highest_filled_state_shares": {"Si": 0.0, "O": 0.93, "Hf": 0.03, "Be": 0.01, "Ho": 0.02}, "lowest_empty_state_shares": {"Si": 0.0, "O": 0.43, "Hf": 0.57, "Be": 0.0, "Ho": 0.0}, "threshold_shift_V": 0.864, "largest_force_left_eV_per_angstrom": 0.06, "dopants": {"Be": {"effective_coordination_number": 2.91, "oxygen_bond_angstrom": 1.549, "share_of_its_oxygens_on_Si": 0.62, "share_of_its_oxygens_on_Hf": 0.25}, "Ho": {"effective_coordination_number": 5.83, "oxygen_bond_angstrom": 2.292, "share_of_its_oxygens_on_Si": 0.56, "share_of_its_oxygens_on_Hf": 0.41}}, "Si_O_Si_bridges": 39, "oxygens_on_one_Si": 18, "O_O_bonds": 0}, "structure_from_the_learned_potentials": {"cell_angstrom": [10.5, 10.5, 29.0], "elements": "Si Si O O O Si O Si Si O O Si O O Si O O O O O O Si O O Si Si Si Si O O O Si O O O O Si O Si O O O O O Si O O O Si O O Si O Si O O Si O O O Si O Si O O O O O Si O Si O Hf O Hf O O O O O O O O O Hf Hf Hf Hf O O O O O O O Hf Hf Hf O O O O O Hf Hf O O O O Hf O Hf O O O Hf O Hf Hf O Hf O O Hf O O O O Hf Hf Hf O Hf O O O O O Hf O Hf O O O O O O O O Be Ho O O O O Be O Be O Ho Be Ho Be O O O Ho Ho O Be Ho", "tags": "110100111011100001001011010000100110001000000011011111000101111100111011111111111121212121222112112221222221222212122122121212212121112121111222111111111111111111111111111", "positions_angstrom": [[10.216, 7.535, 11.865], [5.794, 7.546, 9.441], [6.332, 1.3, 5.06], [3.584, 5.605, 15.039], [5.314, 8.679, 8.268], [4.929, 1.329, 5.914], [3.508, 1.309, 12.031], [7.877, 3.477, 10.362], [3.574, 7.998, 13.189], [9.841, 3.925, 6.787], [5.246, 4.136, 13.662], [7.062, 1.041, 11.811], [9.267, 6.206, 11.746], [1.359, 10.039, 5.307], [8.41, 9.022, 7.254], [3.289, 8.158, 5.487], [5.456, 6.79, 6.284], [7.264, 4.677, 11.246], [3.045, 9.826, 7.5], [9.927, 9.384, 6.825], [4.532, 6.615, 9.842], [8.284, 3.799, 7.249], [2.715, 3.902, 12.849], [7.362, 1.641, 13.246], [10.483, 0.13, 5.952], [9.454, 8.666, 14.77], [7.74, 1.018, 5.835], [6.879, 6.454, 6.978], [4.402, 2.863, 5.994], [0.426, 1.409, 6.822], [1.188, 2.368, 11.384], [3.821, 6.833, 6.266], [3.861, 0.31, 5.224], [5.458, 7.22, 16.295], [5.809, 4.788, 16.385], [8.003, 7.577, 6.649], [0.567, 2.962, 7.214], [3.082, 6.84, 7.745], [0.109, 2.193, 10.189], [7.867, 2.301, 6.821], [8.279, 9.181, 8.846], [9.19, 0.723, 5.081], [6.716, 6.516, 8.597], [3.444, 5.372, 5.64], [4.472, 10.071, 8.273], [1.948, 3.514, 6.639], [3.557, 5.665, 17.617], [4.17, 10.499, 9.807], [2.856, 9.693, 5.87], [8.604, 4.266, 13.442], [6.985, 2.12, 10.58], [3.437, 5.806, 8.963], [6.452, 8.046, 10.798], [4.572, 5.822, 16.343], [8.104, 3.951, 8.841], [0.556, 2.949, 8.832], [3.469, 4.04, 6.589], [9.381, 3.053, 10.909], [7.447, 10.14, 6.616], [5.75, 0.045, 11.945], [8.02, 5.434, 12.487], [3.561, 9.06, 11.948], [3.855, 4.89, 13.517], [2.36, 8.118, 14.224], [3.98, 4.497, 8.094], [5.157, 0.792, 7.448], [2.341, 5.474, 10.076], [10.045, 0.677, 9.831], [4.169, 0.004, 11.431], [7.414, 4.981, 6.553], [9.122, 9.838, 10.118], [9.551, 8.356, 13.13], [7.521, 6.436, 19.753], [3.414, 0.33, 18.085], [7.42, 1.06, 19.8], [7.208, 6.431, 13.458], [0.536, 10.289, 18.313], [8.666, 4.208, 16.164], [7.691, 7.761, 18.095], [9.847, 7.292, 15.605], [7.622, 5.216, 18.121], [9.339, 0.31, 20.155], [2.341, 9.534, 23.931], [4.164, 8.169, 18.582], [2.339, 2.85, 22.406], [2.24, 3.784, 18.432], [5.838, 8.099, 22.411], [9.378, 9.166, 18.737], [4.089, 6.696, 21.925], [5.867, 2.473, 20.226], [9.341, 9.53, 23.936], [7.589, 9.218, 22.118], [2.338, 1.474, 23.878], [9.398, 5.271, 19.854], [4.153, 2.897, 18.407], [4.091, 0.185, 23.503], [2.284, 9.099, 18.55], [9.365, 4.085, 18.02], [2.34, 6.724, 23.881], [0.59, 9.218, 22.115], [0.592, 6.697, 21.924], [7.733, 10.263, 18.243], [0.589, 3.968, 22.113], [5.839, 2.851, 22.406], [7.59, 0.184, 23.504], [2.337, 4.283, 23.932], [7.588, 6.698, 21.925], [5.664, 5.27, 19.58], [4.088, 1.447, 21.922], [7.59, 5.434, 23.504], [0.592, 1.446, 21.92], [9.34, 2.85, 22.405], [7.961, 2.682, 18.739], [5.841, 4.279, 23.935], [5.974, 7.759, 20.251], [4.089, 5.434, 23.506], [7.591, 1.446, 21.921], [5.963, 9.063, 18.167], [0.59, 5.434, 23.503], [9.34, 6.721, 23.878], [0.744, 1.106, 19.838], [4.09, 3.968, 22.118], [2.344, 2.573, 20.219], [9.34, 8.1, 22.41], [0.688, 5.175, 17.861], [4.093, 9.22, 22.114], [9.34, 1.47, 23.874], [9.231, 7.896, 20.298], [2.341, 8.1, 22.408], [4.027, 1.293, 19.789], [0.59, 0.185, 23.502], [0.441, 7.771, 18.354], [4.093, 6.543, 19.759], [2.338, 2.986, 16.558], [5.839, 9.528, 23.94], [2.367, 0.001, 20.246], [9.34, 4.281, 23.933], [2.262, 7.797, 20.25], [6.119, 3.609, 18.185], [6.038, 2.286, 16.594], [0.622, 6.386, 19.776], [5.841, 1.468, 23.873], [7.59, 3.968, 22.116], [5.837, 6.719, 23.881], [0.362, 2.73, 18.665], [7.834, 8.675, 14.989], [3.608, 6.368, 12.603], [8.14, 10.33, 11.361], [0.941, 4.648, 14.919], [1.292, 3.24, 15.472], [6.974, 3.225, 14.74], [10.018, 8.604, 10.651], [2.306, 8.439, 16.659], [4.989, 8.361, 13.96], [5.658, 10.485, 19.63], [5.245, 8.564, 15.495], [10.387, 9.914, 15.108], [2.632, 2.51, 12.016], [2.389, 0.234, 15.203], [0.192, 3.652, 13.15], [0.892, 0.626, 14.952], [6.972, 8.548, 12.794], [2.346, 6.216, 11.394], [2.38, 5.289, 19.883], [5.324, 9.774, 16.414], [1.196, 6.999, 11.973], [3.959, 1.341, 16.325], [1.363, 6.479, 16.028], [0.592, 2.119, 14.621], [2.269, 9.216, 15.347], [7.731, 6.421, 16.05]]}, "structure_after_r2SCAN": {"cell_angstrom": [10.5, 10.5, 29.0], "elements": "Si Si O O O Si O Si Si O O Si O O Si O O O O O O Si O O Si Si Si Si O O O Si O O O O Si O Si O O O O O Si O O O Si O O Si O Si O O Si O O O Si O Si O O O O O Si O Si O Hf O Hf O O O O O O O O O Hf Hf Hf Hf O O O O O O O Hf Hf Hf O O O O O Hf Hf O O O O Hf O Hf O O O Hf O Hf Hf O Hf O O Hf O O O O Hf Hf Hf O Hf O O O O O Hf O Hf O O O O O O O O Be Ho O O O O Be O Be O Ho Be Ho Be O O O Ho Ho O Be Ho", "tags": "110100111011100001001011010000100110001000000011011111000101111100111011111111111121212121222112112221222221222212122122121212212121112121111222111111111111111111111111111", "positions_angstrom": [[9.991, 7.395, 11.68], [5.739, 7.517, 9.406], [6.332, 1.3, 5.06], [3.51, 5.685, 14.748], [5.314, 8.679, 8.268], [4.929, 1.329, 5.914], [3.517, 1.382, 11.98], [7.799, 3.394, 10.307], [3.409, 8.014, 12.918], [9.841, 3.925, 6.787], [5.145, 4.17, 13.384], [7.051, 0.974, 11.702], [8.72, 6.437, 11.348], [1.359, 10.039, 5.307], [8.41, 9.022, 7.254], [3.289, 8.158, 5.487], [5.456, 6.79, 6.284], [7.044, 4.523, 11.177], [3.045, 9.826, 7.5], [9.927, 9.384, 6.825], [4.507, 6.558, 9.824], [8.284, 3.799, 7.249], [2.612, 3.994, 12.587], [7.362, 1.668, 13.087], [10.483, 0.13, 5.952], [9.395, 8.653, 14.559], [7.74, 1.018, 5.835], [6.879, 6.454, 6.978], [4.402, 2.863, 5.994], [0.426, 1.409, 6.822], [1.132, 2.333, 11.326], [3.821, 6.833, 6.266], [3.861, 0.31, 5.224], [5.375, 7.251, 16.05], [5.725, 4.805, 16.054], [8.003, 7.577, 6.649], [0.567, 2.962, 7.214], [3.082, 6.84, 7.745], [0.057, 2.169, 10.145], [7.867, 2.301, 6.821], [8.279, 9.181, 8.846], [9.19, 0.723, 5.081], [6.716, 6.516, 8.597], [3.444, 5.372, 5.64], [4.472, 10.071, 8.273], [1.948, 3.514, 6.639], [3.471, 5.682, 17.298], [4.185, 10.609, 9.756], [2.856, 9.693, 5.87], [8.589, 4.438, 13.211], [6.974, 1.987, 10.425], [3.403, 5.788, 8.939], [6.335, 8.062, 10.763], [4.502, 5.843, 16.043], [8.104, 3.951, 8.841], [0.556, 2.949, 8.832], [3.469, 4.04, 6.589], [9.317, 3.023, 10.872], [7.447, 10.14, 6.616], [5.71, 0.025, 11.913], [7.784, 5.476, 12.281], [3.438, 9.124, 11.733], [3.774, 4.947, 13.249], [2.095, 8.129, 13.819], [3.98, 4.497, 8.094], [5.157, 0.792, 7.448], [2.227, 5.447, 9.951], [10.014, 0.658, 9.794], [4.136, 0.063, 11.36], [7.414, 4.981, 6.553], [9.149, 9.799, 10.093], [9.428, 8.243, 12.962], [7.456, 6.39, 19.347], [3.245, 0.379, 17.679], [7.357, 0.996, 19.374], [6.994, 6.401, 13.362], [0.458, 10.239, 17.886], [8.546, 4.135, 15.819], [7.648, 7.697, 17.697], [9.763, 7.278, 15.395], [7.549, 5.162, 17.747], [9.267, 0.232, 19.727], [2.261, 9.478, 23.501], [4.084, 8.187, 18.238], [2.259, 2.794, 21.976], [2.17, 3.737, 18.052], [5.759, 8.042, 21.981], [9.317, 9.111, 18.295], [4.009, 6.639, 21.495], [5.807, 2.425, 19.812], [9.261, 9.474, 23.506], [7.509, 9.161, 21.688], [2.259, 1.417, 23.448], [9.326, 5.218, 19.465], [4.086, 2.901, 18.049], [4.011, 0.128, 23.073], [2.22, 9.073, 18.138], [9.296, 4.027, 17.637], [2.26, 6.668, 23.451], [0.51, 9.161, 21.685], [0.512, 6.64, 21.494], [7.664, 10.2, 17.826], [0.509, 3.911, 21.683], [5.76, 2.794, 21.976], [7.511, 0.127, 23.074], [2.257, 4.226, 23.502], [7.508, 6.641, 21.495], [5.59, 5.256, 19.198], [4.008, 1.39, 21.492], [7.51, 5.377, 23.074], [0.512, 1.389, 21.49], [9.26, 2.793, 21.975], [7.913, 2.628, 18.364], [5.761, 4.222, 23.505], [5.924, 7.74, 19.825], [4.009, 5.378, 23.076], [7.511, 1.389, 21.491], [5.915, 8.997, 17.764], [0.51, 5.377, 23.073], [9.26, 6.664, 23.448], [0.672, 1.043, 19.408], [4.01, 3.912, 21.687], [2.254, 2.514, 19.812], [9.26, 8.043, 21.98], [0.619, 5.133, 17.501], [4.013, 9.164, 21.684], [9.26, 1.413, 23.444], [9.192, 7.846, 19.863], [2.261, 8.044, 21.978], [3.952, 1.257, 19.369], [0.511, 0.128, 23.072], [0.43, 7.717, 17.915], [4.0, 6.507, 19.349], [2.324, 2.971, 16.179], [5.759, 9.472, 23.51], [2.29, -0.058, 19.844], [9.26, 4.224, 23.503], [2.173, 7.746, 19.839], [6.054, 3.567, 17.824], [5.958, 2.284, 16.241], [0.555, 6.335, 19.364], [5.761, 1.412, 23.443], [7.51, 3.912, 21.686], [5.757, 6.663, 23.45], [0.294, 2.674, 18.246], [7.785, 8.707, 14.823], [3.42, 6.399, 12.343], [8.128, 10.24, 11.332], [0.894, 4.677, 14.683], [1.243, 3.247, 15.142], [6.901, 3.265, 14.46], [10.127, 8.586, 10.573], [2.326, 8.453, 16.233], [4.796, 8.324, 13.737], [5.574, 10.462, 19.178], [4.978, 8.557, 15.252], [10.371, 9.892, 14.827], [2.565, 2.528, 11.899], [2.307, 0.251, 14.798], [0.137, 3.803, 12.888], [0.819, 0.679, 14.596], [6.871, 8.534, 12.702], [2.092, 5.987, 11.332], [2.303, 5.233, 19.52], [5.184, 9.803, 16.082], [0.731, 6.407, 11.922], [3.882, 1.314, 15.921], [1.276, 6.499, 15.76], [0.507, 2.168, 14.296], [2.059, 9.244, 14.941], [7.643, 6.403, 15.713]]}, "notes_on_the_results": {"known_limit": "Where our DFT code holds a lanthanide's 4f shell in the core, it uses pslibrary's PAW files with an added f projector. That projector was set by agreement with VASP, so a repeat in VASP isn't wholly independent. "}, "run_times": ["melt and quench of 2 cells with the learned potential PET-MAD, 64 runs (171 atoms): 2,297 to 5,352 s each on 4 vCPUs (AMD EPYC, Intel Xeon).", "r²SCAN relaxation in our DFT code, 128 runs (171 atoms): 134 to 730 s each on 16 vCPUs (AMD EPYC, Intel Xeon).", "HSE06 single point in our DFT code, 4 runs (171 atoms): 404 to 484 s each on 16 vCPUs (AMD EPYC)."]}